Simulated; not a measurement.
{"formula": "LaPdAs", "space_group": "P6_3/mmc", "property": "band gap", "method": {"name": "HSE06, without phonons or spin–orbit coupling", "program": "dft", "known_error": "In our tests HSE06 closed several narrow gaps, of up to 0.3 eV, and an optical one of 0.75 eV. A zero can also be false where the real crystal has a lower symmetry."}, "structure": {"cell": {"a": 4.408, "c": 8.004}, "sites": [["La", "2a", 0, 0, 0], ["Pd", "2c", "1/3", "2/3", 0.25], ["As", "2d", "1/3", "2/3", 0.75]], "relaxed_in": "r²SCAN", "starting_structure": "a calculated one from the Open Quantum Materials Database"}, "values": {"band_gap_eV": 0.0}, "ground_state": {"method": "r²SCAN", "program": "dft", "energy_above_hull_meV_per_atom": 0, "band_gap_eV": 0.0, "magnetic_order": "none"}, "notes_on_the_results": {"notes": ["The valence and conduction bands overlap, by at least 0.38 eV.", "The remaining notes are on the crystal's structure and ground state.", "The crystal's relaxation began in space group P6_3mc with 6 atoms in the primitive cell, and ended within 0.03 Å of the higher symmetry of space group P6_3/mmc."]}, "run_times": {"this_property": ["HSE06 single point with band energies (6 atoms, 144 k-points, bands at 3 k-points): 32 s on 16 vCPUs (AMD EPYC)."]}}